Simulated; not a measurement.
{"formula": "TaRhIrPt", "space_group": "Pmmm", "property": "electric field gradients and quadrupole couplings", "method": {"name": "r²SCAN", "program": "dft", "known_error": "These runs use's own PAW data, which differ from the ground state's."}, "notes": ["The gradients are for atoms at rest. Vzz is the tensor's principal value of largest size. A coupling is the size of eQVzz/h, for the isotope's tabulated quadrupole moment Q (Stone, IAEA, INDC(NDS)-0833, 2021).", "Spin–orbit coupling is left out, which can move the gradients at and beside Ta, Ir and Pt. In our tests it moved some heavy elements' by next to nothing, and Bi's in Bi₂Se₃ by over half.", "We haven't compared a gradient at Pt with measurement, so the known error doesn't cover it."], "caution": "Some of these results are doubtful; see the notes after them.", "values": {"sites": {"Ta": {"Vzz_1e21_V_per_m2": 3.45, "asymmetry": 0.07, "isotope": "181Ta", "quadrupole_coupling_size_MHz": 265, "highest_NQR_line_MHz": 56.7}, "Rh": {"Vzz_1e21_V_per_m2": 2.25, "asymmetry": 0.71}, "Ir": {"Vzz_1e21_V_per_m2": -4.3, "asymmetry": 0.87, "Vzz_axis": "along c", "isotope": "191Ir", "quadrupole_coupling_size_MHz": 84.7, "highest_NQR_line_MHz": 47.4}, "Pt": {"Vzz_1e21_V_per_m2": 3.25, "asymmetry": 0.79}}}, "structure": {"cell": {"a": 3.838, "b": 3.929, "c": 3.955}, "sites": [["Ta", "1a", 0, 0, 0], ["Rh", "1d", 0.5, 0, 0.5], ["Ir", "1f", 0.5, 0.5, 0], ["Pt", "1g", 0, 0.5, 0.5]], "relaxed_in": "r²SCAN", "starting_structure": "a calculated one from the Alexandria database"}, "ground_state": {"method": "r²SCAN", "program": "dft", "energy_above_hull_meV_per_atom": 26, "magnetic_order": "none"}, "notes_on_the_results": {"notes": ["By Löwdin's projections in the DFT code, Ir's d orbitals hold 7.97 electrons, and dxy + dx²−y² − (dxz + dyz)/2 − dz² is +0.01, with z along the axis of Vzz. These counts move charge from anions to cations, so they compare only between sites with like neighbours, and to about 0.03 electron. A positive imbalance makes Vzz more positive, but uneven p orbitals, which aren't counted, often outweigh it.", "The gradient at Pt is what is left of large parts that cancel.", "The gradient at Ir is less sure than the known error says.", "At Ta, Rh and Pt, a coarser mesh of k-points may change the gradient by up to a quarter, or by 0.04 × 10²¹ V/m² where it is small.", "Where the asymmetry is near 1, Vzz's sign and axis say little."]}, "run_times": {"this_property": ["r²SCAN single point with electric field gradients (4 atoms, 16,758 k-points): 2.5 min on 4 vCPUs (Intel Xeon).", "r²SCAN single point with electric field gradients on a coarser k-mesh as a check (4 atoms, 6,656 k-points): 1.9 min on 4 vCPUs (Intel Xeon).", "r²SCAN single point (4 atoms, 3,456 k-points): 42 s on 4 vCPUs (AMD EPYC).", "Together these used 20 vCPU-minutes."]}}